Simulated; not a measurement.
{"formula": "Ba2CaAl2P4", "space_group": "C2/m", "property": "point defect", "of": {"defect": "Mg on Al's site"}, "method": {"name": "r²SCAN+rVV10 supercell at one k-point, searched from several starting structures in PBEsol, corrected for its size, and set against HSE06's band edges", "program": "VASP 6.6.1, with our DFT code for the band edges and the permittivity, and pydefect 0.10.1 for the correction", "known_error": "Twenty-four acceptors' levels were 0.26 eV from measured ones on average, and mostly too deep; formation energies were 0.5 eV off for Schottky and Frenkel pairs, nearly all in halides, and a like calculation of neutral oxygen vacancies was 0.8 eV off."}, "notes": ["Charges from +1 to −1 were calculated, in a supercell of 54 atoms whose images lie 10.7 Å apart. There, at one mean-value k-point, away from Γ, VASP relaxed eight defect structures with PBEsol, and then, with r²SCAN+rVV10, the best at each charge that the defect held. A relaxation stops, often at its first step in the second functional, once it is predicted to gain under 4 meV more in the first or 8 meV in the second, and that gain is counted. One that runs out of steps may have up to 50 meV left. The size correction (after Kumagai and Oba) uses a static permittivity of 14.5 to 17.1 by axis.", "Only the nearest neighbours are listed, so longer bonds may be left out."], "caution": "The crystal's structure or ground state is in some doubt; see the notes after the results.", "structure": {"cell": {"a": 15.568, "b": 4.015, "c": 7.581, "beta": 109.69}, "sites": [["Ba", "4i", 0.1233, 0, 0.5421], ["Ca", "2a", 0, 0, 0], ["Al", "4i", 0.329, 0, 0.0229], ["P", "4i", 0.2109, 0, 0.1747], ["P", "4i", 0.4723, 0, 0.2469]], "relaxed_in": "r²SCAN+rVV10", "starting_structure": "a calculated one from the Alexandria database"}, "values": {"host_band_gap_eV": 1.01, "stable_charges": [0, -1], "transition_levels": [{"charges": "0/-1", "above_valence_band_eV": 0.04, "below_conduction_band_eV": 0.97, "kind": "shallow acceptor"}], "formation_energy_with_fermi_level_at_valence_band_top_eV": {"0": 0.76, "-1": 0.8}, "formation_energy_with_fermi_level_in_mid_gap_eV": 0.29, "growth_for_these_energies": {"favours_the_defect": "most", "chemical_potentials_from_elements_at_0_K_eV": {"Mg": -1.29, "Al": -1.21}, "in_equilibrium_with": ["the phases into which the crystal would decompose, in its place", "solid Ba₃Al₂P₄ from the Materials Project", "solid Ca₃Al₂P₄ from the Materials Project", "solid Ba₃P₄ from the Materials Project", "solid Ca₃AlP₃ (structure by analogy)", "solid CaMg₂P₂ (structure by analogy)"]}}, "ground_state": {"method": "r²SCAN+rVV10", "program": "our DFT code", "energy_above_hull_meV_per_atom": 6, "magnetic_order": "none"}, "notes_on_the_results": {"notes": ["Aligned by the mean electrostatic potential, HSE06's valence-band top lies 0.27 eV below r²SCAN+rVV10's, and its conduction-band bottom 0.11 eV above r²SCAN+rVV10's, whose gap is 0.64 eV with the supercell's settings. Unless it is said below, a deep level stays put while those edges move, so its depth changes by that edge's shift.", "The level (0/−1) is shallow: no deeper state of its hole was found by a search that began in PBEsol, and a hydrogen-like model with a calculated band mass of 0.77 free-electron masses binds it by roughly 0.04 eV.", "At a charge of −1, it has 4 P at 2.44 to 2.63 Å, where Al had 4 P at 2.30 to 2.48 Å.", "These energies put the crystal 6 meV per atom above its competing phases of other formulas, which is within the functional's error, so it is taken as level with them, which narrows the chemical potentials' range or fixes them.", "These further numbers aren't settled. A state at a charge of 0 isn't counted, since some of the charge is in a band. If it is counted, then by r²SCAN+rVV10's own states, at +1, 0 and −1, (0/−1) lies 0.16 eV above the valence-band top. A carrier in a wide orbital is counted from its band edge there, and moves with it from r²SCAN to HSE06. The energy of so spread a hole depends on the cell. At its one k-point, the perfect crystal's highest filled level lies 0.02 eV below the valence-band top.", "With the Fermi level less than 0.22 eV below the conduction-band bottom its energy is below zero, so it would form until it had pushed the Fermi level back.", "The remaining notes are on the crystal's structure and ground state.", "At its size, the gap in r²SCAN+rVV10 is typically 20 to 40% too narrow, by our tests, and can be under half the real one."]}, "run_times": {"this_property": ["Our DFT code, r²SCAN single point, 2 runs (9 atoms): 9 s (48 k-points) and 17 s (200 k-points) on 4 vCPUs (AMD EPYC).", "Our DFT code, r²SCAN single point with band energies (9 atoms, 108 k-points, bands at 179 k-points): 9 s on 16 vCPUs (AMD EPYC).", "Our DFT code, r²SCAN single point with band energies, 2 runs (9 atoms, 108 k-points): 12 s (bands at 37 k-points) and 20 s (bands at 32 k-points) on 4 vCPUs (AMD EPYC).", "Our DFT code, HSE06 single point with band energies (9 atoms, 80 k-points, bands at 3 k-points): 2.0 min on 16 vCPUs (AMD EPYC).", "Our DFT code, r²SCAN single point with band energies (9 atoms, 96 k-points, bands at 4 k-points): 12 s on 4 vCPUs (AMD EPYC).", "Our DFT code, r²SCAN DFPT Γ-point phonons, permittivity and Born charges with their ground state (9 atoms, 200 k-points, 945-point k-mesh for the density and further k-points of its own for the field's response): 1.7 min on 16 vCPUs (AMD EPYC).", "pydefect, finite-size charge corrections, 8 runs: 2 to 3 s each on 4 vCPUs (Intel Xeon), summing to 17 s.", "Its runs, timed or not, include those on the perfect crystal, and any on an element, but not those behind its hull of competing phases."]}}